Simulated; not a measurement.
{"formula": "La3FeGaS7", "space_group": "P6_3", "property": "effective masses", "method": {"name": "r²SCAN without spin–orbit coupling or phonons, as the bare bands' conductivity masses, averaged over each edge's carriers at 300 K", "program": "The DFT code and BoltzTraP2 26.3.1", "known_error": "We have no test on magnets or on bands as narrow as its electrons' and holes', whose masses depend strongly on the functional, and whose real carriers often hop as small polarons."}, "notes": ["A carrier's mass is the harmonic mean over directions.", "The distance to the next band is the least at one k-point, among the states within 0.1 eV of the edge.", "The moments are held in their order, which a real crystal may have lost at 300 K. Another order, even of nearly the same energy, can halve or double a heavy mass.", "Values are capped at 50 mₑ. A heavier mass is only rough, and the interpolation's noise can make it far too light.", "The remaining notes are on the crystal's structure and ground state.", "r²SCAN can choose the wrong magnetic order, or give one to a crystal that really has none."], "caution": "Some of these results are doubtful; see the notes after them.", "structure": {"cell": {"a": 10.194, "c": 6.095}, "sites": [["La", "6c", 0.1426, 0.3738, 0], ["Fe", "2a", 0, 0, 0.207], ["Ga", "2b", "1/3", "2/3", 0.5801], ["S", "2b", "1/3", "2/3", 0.2133], ["S", "6c", 0.0886, 0.2287, 0.451], ["S", "6c", 0.0983, 0.5791, 0.7264]], "relaxed_in": "r²SCAN", "starting_structure": "a measured one from the Crystallography Open Database"}, "values": {"electron_mass_mₑ": 6.9, "electron_masses_by_direction_mₑ": {"in the ab plane": "over 50", "along c": 2.4}, "electron_density_of_states_mass_mₑ": 7.7, "effective_density_of_conduction_states_at_300_K_per_cm3": 5.3e+20, "conduction_bottom_at": "L", "distance_to_the_next_conduction_band_of_its_spin_eV": 0.17, "hole_mass_mₑ": 4.6, "hole_masses_by_direction_mₑ": {"in the ab plane": 46, "along c": 1.7}, "hole_density_of_states_mass_mₑ": 5.6, "effective_density_of_valence_states_at_300_K_per_cm3": 3.3e+20, "valence_top_at": "M", "distance_to_the_next_valence_band_of_its_spin_eV": 0.84}, "ground_state": {"method": "r²SCAN", "program": "dft", "energy_above_hull_meV_per_atom": 0, "magnetic_order": "antiferromagnetic", "kind_of_order_is_decided_in_this_method": false}, "notes_on_the_results": {"notes": ["Electrons, whose edge lies at L: 130 mₑ in the ab plane and 2.38 along c, with a harmonic mean of 6.88. Their density-of-states mass, with all bands and valleys, is 7.68 mₑ. At the edge's own wavevector, the next band of its spin lies 0.25 eV higher. Among the states within 0.1 eV of the edge, that vertical distance falls to about 0.17 eV.", "The gap of these bands, 0.78 eV, is well under HSE06's, 2.63, but HSE06 can overstate the gaps of such compounds, so either may be the nearer.", "The remaining notes are on the crystal's structure and ground state.", "The magnetic order is undecided, since the states that were compared may fill their orbitals differently.", "A distortion to a lower symmetry strains the crystal by up to 0.6% and shifts atoms by up to 0.04 Å, which is averaged out in the structure that is given.", "Without a U, the gap in r²SCAN of a compound with moments on an open d shell can be several times too narrow."]}, "run_times": {"this_property": ["r²SCAN single point with band energies, 5 runs (24 atoms, 80 k-points, spin-polarised): from 2.6 min (bands at 52 k-points) to 6.8 min (bands at 320 k-points) on 16 vCPUs (AMD EPYC), summing to 25 min.", "BoltzTraP2, band interpolation and Boltzmann transport (24 atoms, 6 bands, 576 irreducible k-points): 5 s on 4 vCPUs (Intel Xeon).", "Together these used 6.7 vCPU-hours."]}}